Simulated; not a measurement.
{"formula": "Ti2NiSb", "space_group": "P2_1/m", "property": "optical response and colour of a metal", "method": {"name": "r²SCAN", "program": "dft", "known_error": "In our tests on 21 metals, its reflectance near 633 nm missed the measured one by 4 percentage points in the median, but by 19 to 28 in copper, TiN and AuAl₂, and in an earlier test by 38 in VN."}, "notes": ["The spectrum is that of independent particles, without local fields or spin–orbit coupling. The free electrons' damping isn't calculated, but taken as 0.1 eV. The transitions between bands are smeared by 0.1 eV, and their lifetimes, which would smooth peaks and dips, are left out.", "A reflectance is a flat surface's at normal incidence, and the colour is that of its mirror reflection in daylight. They and ε are means over polarisations. The film is free-standing and has that mean ε, and the sunlight is AM1.5G. The sphere is far smaller than the wavelength, and a value for a range is a mean over photon energy.", "The lowest plasmon is taken as the first energy at which ε₁ rises through zero with an ε₂ under 2, or under 5 if that zero is sharp. The strongest peak of energy loss can lie far higher. Over 8 eV ε₁ often grazes zero, so the plasmon can be many eV wide, and another zero could have counted. Its energy hasn't been tested against measurement."], "values": {"unscreened_plasma_energy_of_free_electrons_eV": 2.51, "least_unscreened_plasma_energy_over_polarisations_eV": 1.97, "polarisation_of_plasmon_and_onset": "in the direction in which the crystal conducts best", "lowest_plasmon_eV": 16.73, "interband_onset_eV": null, "reflectance_percent": {"450 nm": 49, "550 nm": 51, "633 nm": 51, "650 nm": 51}, "permittivity_at_633_nm": {"ε1": 4.9, "ε2": 21}, "interband_ε2": {"0.5 eV": 74, "0.75 eV": 40, "1 eV": 28, "1.25 eV": 22, "1.5 eV": 22, "2 eV": 21, "3 eV": 16, "5 eV": 9.1}, "colour_CIELAB": {"L*": 76, "a*": 1, "b*": 2, "C*": 2}, "sunlight_absorbed_by_an_opaque_piece_percent": 47, "daylight_through_a_10_nm_film_percent": 23, "width_of_hyperbolic_range_eV": 0.0, "absorption_of_a_small_sphere_in_water_um2_per_um3": {"400 to 700 nm": 13, "700 to 1350 nm": 5.4}, "mean_interband_ε2_from_800_to_2500_nm": 33}, "structure": {"cell": {"a": 5.326, "b": 3.7, "c": 7.272, "beta": 108.47}, "sites": [["Ti", "2e", 0.1689, 0.25, 0.4105], ["Ti", "2e", 0.7618, 0.25, 0.941], ["Ni", "2e", 0.1209, 0.25, 0.8047], ["Sb", "2e", 0.6114, 0.25, 0.2896]], "relaxed_in": "r²SCAN", "starting_structure": "a guess, made by putting other elements into a structure that a learned potential had relaxed, and scaling its cell"}, "ground_state": {"method": "r²SCAN", "program": "dft", "energy_above_hull_meV_per_atom": 117, "magnetic_order": "none"}, "notes_on_the_results": {"notes": ["The free electrons' plasma energy is 2.51 eV (3.2 along b, 2.2 along a and 2.0 perpendicular to the ab plane). The plasmon is given for light polarised in the direction in which the crystal conducts best. That polarisation's ε₁ first rises through zero at 1.03 eV, but with an ε₂ of 26 that is too damped to count as a plasmon. The lowest zero that is sharp, or has little loss, is the plasmon at 16.73 eV.", "For light polarised in the direction in which the crystal conducts best, the ε₂ of the transitions between bands is already over 1 at 0.3 eV, the lowest energy that is looked at, so no onset is given. A clear window, in which it stays under 1 just above the plasmon, is looked for only where the plasmon lies under 5 eV.", "At 633 nm, depending on the polarisation, the reflectance runs from 50 to 54%, a contrast of 4 points.", "The absorption of a small sphere of it in water has no strong, clear peak between 0.5 and 5 eV, but rises to 54 μm² per μm³ by 5 eV. The sphere's plasmon needs ε₁ near −3.5 and a small ε₂.", "From 2.88 eV to 4.28 eV, ε₁ is negative for one polarisation and positive for another, and that is the widest of several such stretches. But to count as hyperbolic it has to be larger in size than ε₂ in both, and no such range is 0.05 eV wide. Within that stretch it comes nearest at 3.16 eV, where ε is −3.1 + 15i along b and 3.4 + 17i at 37° from a."]}, "run_times": {"this_property": ["r²SCAN single point with independent-particle optics (8 atoms, 420 k-points, 210-point k-mesh for the optics, 129 bands, k·p interpolation between the k-points): 2.0 min on 4 vCPUs (Intel Xeon)."]}}